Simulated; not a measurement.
{"title": "Later ligand exchange, on hydroxylated monoclinic HfO₂(001), with 7.6 bridging OH per nm²: first TiCl₄ binds at O–H and loses Cl as HCl; and in this step the grafted group loses Cl as HCl to another O–H", "sort": "later ligand exchange", "process": "Steps of this sort occur in a precursor's half-cycle of atomic layer deposition. These molecules and this surface are one of many combinations that were calculated for comparison, and need not be a working process.", "equation": "O–H* + O–TiCl₃* → (O)₂TiCl₂* + HCl", "notation": "A star marks what is bound to the surface. The atoms before a grafted atom count the surface's hydrogens that its ligands have taken, and it may be bonded to more.", "surface": "hydroxylated monoclinic HfO₂(001), with 7.6 bridging OH per nm², carrying the product of O–H* + TiCl₄ → O–TiCl₃* + HCl. Its Ti atom is bonded to two O and one OH of the face's own", "molecules": ["TiCl₄, titanium tetrachloride", "HCl, hydrogen chloride"], "series": [{"series": "on several surfaces: first TiCl₄ binds at X–H and loses Cl as HCl; and in this step the grafted group loses Cl as HCl to another X–H", "what_changes": "the surface", "here": "hydroxylated monoclinic HfO₂(001), with 7.6 bridging OH per nm²"}, {"series": "on hydroxylated monoclinic HfO₂(001), with 7.6 bridging OH per nm²: first MCl₄ binds at O–H and loses Cl as HCl; and in this step the grafted group loses Cl as HCl to another O–H", "what_changes": "the central atom M", "here": "Ti"}, {"series": "on hydroxylated monoclinic HfO₂(001), with 7.6 bridging OH per nm²: first TiL₄ binds at O–H and loses L as HL; and in this step the grafted group loses L as HL to another O–H", "what_changes": "the ligand L", "here": "Cl"}, {"series": "on hydroxylated monoclinic HfO₂(001), with 7.6 bridging OH per nm²: TiCl₄ loses one Cl after another, the first as it arrives from the gas", "what_changes": "the number of ligands already lost", "here": 1}], "method": {"slab": "The slab was cut from the bulk crystal, with 4 trilayers, of which the lowest is held. Water was split on it, at places that were sought with the learned potential PET-MAD and ranked in r²SCAN+rVV10. Its back has the same ending, which is held too. The cell has r²SCAN+rVV10's own lattice constants. For this record DFT relaxed all but the 36 held atoms of the slab's 123 (Hf₃₂TiH₁₅O₇₂Cl₃), in a periodic cell of 10.18 by 10.37 Å at 90° (1.06 nm²) that is 27.5 Å high. Any DFT that went into making the slab beforehand, as for its lattice constants, was done in our DFT code, another plane-wave PAW code.", "dft": "Plane-wave PAW DFT in VASP 6.6.1, with a cutoff of 500 eV, the Γ point alone, Gaussian smearing of 0.01 eV and a dipole correction. Each gas is one molecule in a box, at the same cutoff. The PAW datasets are VASP's Cl_h, H_GW, Hf_sv_GW, O_GW_new and Ti_sv_GW, whose projectors are applied in real space on slabs. Structures were converged on r²SCAN+rVV10's own forces, to 0.03 eV/Å unless a doubt says otherwise, by our optimiser, in which a learned potential only chooses the next point. Each energy is then a single point from a fresh start, with its total moment held at a whole number. Where a closed shell on a slab had orbitals that polarise easily, or a narrow gap, a start with opposed moments was tried too, and a triplet if that won, if the gap was narrow or, in r²SCAN+rVV10, if one atom had filled and empty levels close together. A molecule with a small gap was tried at other total moments. Other methods began from r²SCAN+rVV10's moments, and on a slab kept an open shell's total. The lowest state is given, and that search can miss a lower one. The values in HSE06-D3(BJ), rev-vdW-DF2 and RPBE are such single points on r²SCAN+rVV10's structures, and not those methods' own minima or saddles. RPBE has no dispersion term, so can put a state that dispersion binds, as it does a large adsorbed molecule, far too high. Short launches in RPBE start each run, seed its spins, and print the charges of r²SCAN+rVV10's orbitals, which they then hold still. Their energies and forces, of which VASP can warn, aren't used.", "search": "Paths were searched with the potential PET-MAD (PET-MAD-S 1.6, learned from r²SCAN without spin), with D3(BJ) added. From 36 choices of reacting atoms it relaxed 196 poses with the bonds half made, tried to climb from 35 of them to saddles, and drove the bonds from 20 other starts, and found 12 paths, repeats included. The choices were of these sorts: at an OH bonded to two Hf and one Ti, with that group's own hydrogen; at an OH bonded to two Hf, with that group's own hydrogen; at an OH bonded to two Hf, with the proton of a neighbour, an OH bonded to two Hf; at an OH bonded to two Hf and one Ti, with the proton of a neighbour, an OH bonded to two Hf; at an O atom bonded to three Hf, with the proton of a neighbour, an OH bonded to two Hf; with the proton of an OH bonded to two Hf, the Ti keeping the bonds that it has. A second learned potential made 172 further searches for saddles. 6 of the lowest paths were then tried in DFT. The record gives one that runs downhill from the gas if there is one, and otherwise the lowest, preferring those without side reactions. A lower path, or another reaction altogether, may exist.", "zero_point_terms": "They are harmonic, from the vibrations of 12 atoms at and around the reacting bonds, with all the others held. Each is for r²SCAN+rVV10's own states, and needn't suit a method whose value is between others. DFT's are from central differences of 0.03 Å, which soften the turning of an X–H, so that a free H₂'s or HF's reads up to about 200i cm⁻¹. "}, "known_errors": ["This sort of step missed our check against measurements. Against 4 measured apparent activation energies, of silanes with silica's OH and of water with Al–CH₃, with zero-point terms added, r²SCAN+rVV10 was off by 0.27 eV on average (31% of their mean size), and too low in 2. On the same structures the error was 0.26 eV (30%) in HSE06-D3(BJ), 0.28 eV (33%) in rev-vdW-DF2, 0.48 eV (56%) in RPBE. Of 5 differences over 0.3 eV between those cases, r²SCAN+rVV10 had the right sign in 3, and was off by 0.45 eV (55%) on average. One reference was measured in supercritical CO₂, and one is our slope through two measured rates. No barrier of a metal precursor, or on a nitride, was checked. As a rough test of energies, one molecule's ligand exchanges in r²SCAN+rVV10 released this share of a whole cycle's measured heat, which includes the film's condensation: 72% for Al₂O₃. These checks, and any counts of repeated searches, are from calculations in our DFT code, another code. On our DFT code's structures for 81 cases, VASP's barriers and energies differed from that code's by a mean 0.016 eV in r²SCAN+rVV10 (1.4% of their mean size), by 0.009 eV or less in HSE06-D3(BJ) and RPBE (under 1%), and by 0.031 eV in rev-vdW-DF2 (3%). In the 38 quickest of 64 cases that were repeated whole, r²SCAN+rVV10's values differed by a median 0.013 eV (1%). But three of those searches ended with another path or site, and had values up to fourfold, or 1.5 eV, apart.", "In 97 random steps of this kind, searched with one potential, a second search with twice the tries found a path more than 0.1 eV lower, or one with no barrier, in 16, where barriers averaged 0.9 eV. Three slower ones hadn't ended, and neither search can find a mechanism that wasn't among its routes.", "In our DFT code, a finer k-mesh moved barriers and reaction energies by under 0.01 eV on average (under 1%), and by 0.17 eV at most.", "Energies are electronic ones, extrapolated to no smearing, with no zero-point, thermal or entropy terms and no spin–orbit coupling. They hold for this slab and coverage, and the slab's size wasn't varied for this case."], "doubts": ["Some of these results are doubtful; see the notes after them."], "reacting_bonds": {"site_and_mechanism": "with the proton of an OH bonded to two Hf, the Ti keeping the bonds that it has", "bonds_to_form": ["H119–Cl122"], "bonds_to_break": ["O114–H119"], "bonds_free_to_break_or_stay": ["Hf99–Cl122", "Ti120–Cl122"]}, "outcome": "No saddle was found. The atoms were dragged into the product's bonding, and fell out of it when they were let go. So as far as it was followed, the step needs only the rise to the products apart. The rest of the way to the gas wasn't calculated.", "values": [{"quantity": "rise with no saddle", "definition": "The energy of the products apart less that of the surface before the step. r²SCAN+rVV10 found no saddle on the way. The other methods didn't test for one.", "eV": {"r²SCAN+rVV10": 2.18, "HSE06-D3(BJ)": 2.15, "rev-vdW-DF2": 1.97, "RPBE": 1.34}, "agreement": "The slab's 3 methods with dispersion span 0.21 eV, or 10% of r²SCAN+rVV10's value.", "zero_point_term_to_add_eV": {"r²SCAN+rVV10": -0.12}}, {"quantity": "reaction energy", "definition": "The energy of the products apart less that of the surface before the step. It's negative where the step releases energy. The surface after was relaxed from this path's end, and may not be in its lowest form.", "eV": {"r²SCAN+rVV10": 2.18, "HSE06-D3(BJ)": 2.15, "rev-vdW-DF2": 1.97, "RPBE": 1.34}, "agreement": "The slab's 3 methods with dispersion agree on the sign, and span 0.21 eV, or 10% of r²SCAN+rVV10's value. RPBE, without dispersion, has the same sign as r²SCAN+rVV10.", "zero_point_term_to_add_eV": {"r²SCAN+rVV10": -0.12}}, {"quantity": "reaction energy to the lowest product found", "definition": "The same equation's energy, to the lowest product of a separate search over sites and conformers, which a learned potential proposed and DFT relaxed. No path to that product was calculated. This case's series take this value. Its route or site, before it relaxed: at an OH bonded to two Hf and one Ti, with the proton of a neighbour, an OH bonded to two Hf. In it Hf99 is bonded to O90, O88, O114, O106, O101, O81 and Cl123; O104 is bonded to Hf100 and Hf96; O115 is bonded to Ti120, Hf100 and Hf95; H118 is bonded to O106; Ti120 is bonded to O115, O105, O101, Cl121 and Cl123.", "eV": {"r²SCAN+rVV10": 0.92, "HSE06-D3(BJ)": 0.87, "rev-vdW-DF2": 0.79, "RPBE": 0.25}, "agreement": "The slab's 3 methods with dispersion agree on the sign, and span 0.13 eV, or 14% of r²SCAN+rVV10's value. RPBE, without dispersion, has the same sign as r²SCAN+rVV10."}], "notes": ["HSE06-D3(BJ)'s exact exchange is on VASP's coarser grid (PRECFOCK = Fast). "], "states": {"about": "All of these are r²SCAN+rVV10's, unless a key names another method. An atom's number is its place in the cell, and a bonded neighbour is any atom within about 1.3 times the sum of the covalent radii, which at a saddle can be a mere contact. Energies count from the surface before the step, with any arriving gas far away. Stiff vibrations are the harmonic ones above 1300 cm⁻¹, of the atoms around the reacting bonds alone. A slab's gap and edges are those of the whole thin slab at its k-points, surface states and underside included, so they aren't the material's own. Where a molecule has no bound empty level, its LUMO is a state of its box. The dipole is the whole cell's, and is positive where its positive end is on top. Bader's charges are from VASP's smooth valence density, in basins that critic2 found, and in tests lay up to 0.23 e from those of our DFT code (about 6% of Si's, and 10% of H's). ", "in_order": [{"state": "the surface before the step", "is": "a minimum", "energy_eV": 0.0, "lengths_Å": {"H119–Cl122": 3.42, "O114–H119": 0.97, "Hf99–Cl122": 2.78, "Ti120–Cl122": 2.32}, "stiff_vibrations_per_cm": [3724, 3750], "bonded_neighbours_Å": {"Hf99": "O106 1.99, O90 2.07, O88 2.10, O114 2.12, O101 2.17, O81 2.27, Cl122 2.78", "O114": "H119 0.97, Hf99 2.12, Hf96 2.16", "H119": "O114 0.97", "Ti120": "O101 1.93, O105 1.98, O115 2.06, Cl123 2.27, Cl122 2.32, Cl121 2.32", "Cl122": "Ti120 2.32, Hf99 2.78"}, "bader_charges_e": {"Hf99": 2.63, "O114": -1.31, "H119": 0.65, "Ti120": 2.22, "Cl122": -0.62}, "gap_eV": {"r²SCAN+rVV10": 2.95, "HSE06-D3(BJ)": 4.09}, "band_edges_from_the_vacuum_eV": {"r²SCAN+rVV10": {"highest_filled": -7.74, "lowest_empty": -4.79}, "HSE06-D3(BJ)": {"highest_filled": -8.38, "lowest_empty": -4.29}}, "dipole_e_Å": -0.57}, {"state": "the path's start", "is": "a minimum", "energy_eV": 0.0, "lengths_Å": {"H119–Cl122": 2.6, "O114–H119": 0.97, "Hf99–Cl122": 4.26, "Ti120–Cl122": 2.31}, "other_bonds_since_the_reactants": "Hf99–Cl123 formed"}, {"state": "the path's end", "is": "no minimum, but the point to which the atoms were dragged", "energy_eV": 0.84, "lengths_Å": {"H119–Cl122": 1.55, "O114–H119": 1.28, "Hf99–Cl122": 3.93, "Ti120–Cl122": 2.68}, "other_bonds_since_the_reactants": "Hf99–Cl123 formed"}, {"state": "the surface after the step", "is": "a minimum", "stiff_vibrations_per_cm": [3754], "bonded_neighbours_Å": {"Hf99": "O114 1.95, O106 1.99, O88 2.12, O90 2.19, O101 2.27, O81 2.29, Cl123 2.84", "O114": "Hf99 1.95, Hf96 1.98", "Ti120": "O101 1.79, O105 1.84, O115 2.06, Cl121 2.24, Cl123 2.30"}, "bader_charges_e": {"Hf99": 2.58, "O114": -1.19, "Ti120": 2.18}, "gap_eV": {"r²SCAN+rVV10": 2.51, "HSE06-D3(BJ)": 3.72}, "band_edges_from_the_vacuum_eV": {"r²SCAN+rVV10": {"highest_filled": -6.93, "lowest_empty": -4.43}, "HSE06-D3(BJ)": {"highest_filled": -7.64, "lowest_empty": -3.92}}, "dipole_e_Å": -0.29, "other_bonds_since_the_reactants": "Hf99–Cl123 formed"}, {"state": "the leaving gas", "is": "a molecule of HCl", "lengths_Å": {"H119–Cl122": 1.28}, "stiff_vibrations_per_cm": [2975], "bonded_neighbours_Å": {"H119": "Cl122 1.28", "Cl122": "H119 1.28"}, "bader_charges_e": {"H119": 0.3, "Cl122": -0.3}, "homo_lumo_gap_eV": {"r²SCAN+rVV10": 7.79, "HSE06-D3(BJ)": 8.31}}]}, "structures": {"about": "Positions in Å of the reacting groups and the atoms that hold them, with the vacuum along +z. The slab is periodic in its plane, so two bonded atoms may be printed a cell apart. The minima and saddles are r²SCAN+rVV10's.", "the path's start": "O81 2.72 6.47 14.16; O88 3.19 3.96 14.46; O90 4.99 6.94 15.21; Hf96 1.70 2.75 15.54; Hf99 3.76 5.41 15.87; O101 5.63 4.37 16.27; O105 7.39 6.35 16.73; O106 2.20 6.39 16.63; O114 2.93 3.80 16.97; O115 7.98 3.87 17.06; H119 3.40 3.29 17.65; Ti120 6.47 5.02 17.88; Cl121 7.85 5.58 19.60; Cl122 5.63 3.16 18.97; Cl123 4.67 6.42 18.30", "the surface after the step": "O81 2.68 6.47 14.19; O88 3.22 3.96 14.38; O90 5.01 6.89 15.23; Hf96 1.75 2.78 15.58; Hf99 3.63 5.34 15.93; O101 5.56 4.26 16.41; O105 7.43 6.36 16.84; O106 2.14 6.43 16.67; O114 2.84 3.82 16.86; O115 7.95 3.87 17.04; Ti120 6.43 5.10 17.73; Cl121 6.91 4.28 19.76; Cl123 4.65 6.40 18.36"}, "notes_on_the_results": {"doubts": ["This path's product lies 1.3 eV above the lowest that was found in r²SCAN+rVV10, so the rise to it is this path's alone, and the step's may be far lower."]}, "run_times": ["search for the lowest product with the learned potential PET-MAD and D3(BJ), 2 runs (123 to 125 atoms): 458 to 536 s each on 16 vCPUs (AMD EPYC).", "first guesses at the step's saddles with the learned potential PET-MAD and D3(BJ), 2 runs (123 to 125 atoms): 508 to 518 s each on 16 vCPUs (AMD EPYC, Intel Xeon).", "relaxations with a learned potential, and not DFT, 2 runs (121 to 123 atoms): 10 to 41 s each on one shared H100.", "checks of the proposed structures with the learned potential PET-MAD and D3(BJ), 3 runs (123 to 125 atoms): 36 to 171 s each on 8 vCPUs (AMD EPYC, Intel Xeon).", "r²SCAN+rVV10 relaxation in VASP, with the learned potential PET-MAD choosing the steps, 10 runs (120 to 123 atoms): 384 to 964 s each on 32 vCPUs (AMD EPYC, Intel Xeon).", "r²SCAN+rVV10 single point in VASP, after a rough start in RPBE, 12 runs (120 to 123 atoms): 289 to 1,588 s each on 32 vCPUs (AMD EPYC, Intel Xeon).", "r²SCAN+rVV10 relaxation of a molecule in VASP, with the learned potential PET-MAD choosing the steps, 2 runs (2 to 5 atoms): 83 to 191 s each on 8 vCPUs (AMD EPYC).", "r²SCAN+rVV10 single point of a molecule in VASP, after a rough start in RPBE, 2 runs (2 to 5 atoms): 106 to 210 s each on 8 vCPUs (AMD EPYC).", "relaxations with the learned potential PET-MAD and D3(BJ), 2 runs (121 to 123 atoms): 92 to 202 s each on 16 vCPUs (AMD EPYC).", "search for the step's paths with the learned potential PET-MAD and D3(BJ) (123 atoms): 3,866 s on 16 vCPUs (AMD EPYC).", "searches for saddles and their ends with a learned potential, and not DFT, 3 runs (123 atoms): 39 to 294 s each on one shared H100.", "turning groups about their bonds, with no energies: 3 s on 4 vCPUs (AMD EPYC).", "r²SCAN+rVV10 search for saddles and their ends in VASP, with the learned potential PET-MAD choosing the steps (123 atoms): 20,871 s on 32 vCPUs (AMD EPYC).", "rev-vdW-DF2 single point in VASP, after a rough start in RPBE, 3 runs (121 to 123 atoms): 354 to 624 s each on 16 vCPUs (AMD EPYC, Intel Xeon).", "RPBE single point in VASP, after a rough start in RPBE, 3 runs (121 to 123 atoms): 266 to 623 s each on 16 vCPUs (AMD EPYC, Intel Xeon).", "HSE06-D3(BJ) single point in VASP, after a rough start in RPBE, 3 runs (121 to 123 atoms): 1,466 to 12,776 s each on 32 vCPUs (AMD EPYC).", "rev-vdW-DF2 single point of a molecule in VASP, after a rough start in RPBE (2 atoms): 34 s on 8 vCPUs (AMD EPYC).", "RPBE single point of a molecule in VASP, after a rough start in RPBE (2 atoms): 20 s on 8 vCPUs (AMD EPYC).", "HSE06-D3(BJ) single point of a molecule in VASP, after a rough start in RPBE (2 atoms): 38 s on 8 vCPUs (Intel Xeon).", "r²SCAN+rVV10 force constants by finite differences in VASP, 2 runs (121 to 123 atoms): 6,020 to 9,083 s each on 32 vCPUs (AMD EPYC).", "r²SCAN+rVV10 force constants by finite differences in VASP (2 atoms): 324 s on 8 vCPUs (AMD EPYC)."]}